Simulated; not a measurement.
{"material": "amorphous SiO₂/largely crystalline HfO₂ with an oxide layer of 50% Cs and 50% Sc", "family": "dipole layers between amorphous silica and largely crystalline hafnia", "design": {"dopant": "Cs", "codopant": "Sc", "share": 50}, "added_cations_1e14_per_cm2": {"Cs": 3.63, "Sc": 3.63}, "method": "Learned potentials made this structure. NEP89 quenched the two films, and PET-MAD relaxed them, and then, with every mass set to 25 u, melted the middle of the stack at 5000 K, held it at 3200 K for 4.5 ps, cooled it to 1400 K in 9 ps and then to 100 K, and relaxed it. r²SCAN at 500 eV (PAW, Γ point, dipole correction) then relaxed it for up to 12 steps, towards 0.12 eV/Å. Atoms tagged 0 stayed where the potentials put them, and those tagged 2 moved as one body. The undoped stacks' and crystalline oxides' values were calculated beforehand in the DFT code, with the same PAW files. A threshold shift is the vacuum step of a blank, which is the same stack with a layer of HfO₂, less this stack's.", "check_against_measurements": "This method missed its check: for six elements, differences between mean shifts were 0.32 V off, where 0.25 was allowed and predicting no change gives 0.44. That supports a large change's direction, and not its size. The other quantities are unchecked. No measured shift was compared for Cs. Measured with Sc alone, in other stacks: −0.05 V for a whole film of its oxide, with fixed charge taken out (Adachi et al., ECS Transactions 11(4), 157, 2007).", "limits": "There is no silicon channel, gate metal or fixed charge, and the layer was put at the interface by hand. The potentials have no explicit long-range electrostatics. PET-MAD's energies favour large dipoles more than r²SCAN's do, so it probably exaggerates differences between layers. The slab's free faces can set its gap. The melt's height is fixed by an assumed volume for each oxide, which the added thickness mostly repeats.", "note": "This is one small glass. Its step scatters from glass to glass by 0.6 to 1.2 V, depending on the layer, so only the mean of many is a prediction. A state's shares are as the DFT code divides it among the atoms, and another division would give other shares.", "zero_of_the_shifts": "The blank only adds HfO₂ to HfO₂, which should shift nothing, yet its vacuum step lies 0.26 ± 0.05 V from that of the stack with no layer, for an unknown cause. So the zero of these shifts is unsure by about that much, and those from the blank were mostly more negative than the measured ones.", "threshold_shift_of_all_cells_V": {"mean": -1.004, "standard_error": 0.094, "cells": 127, "mean_from_the_stack_with_no_layer": -0.738}, "r2SCAN": {"vacuum_step_hafnia_less_silica_eV": -1.197, "slab_gap_eV": 3.167, "highest_filled_state_shares": {"Si": 0.06, "O": 0.94, "Hf": 0.0, "Cs": 0.0, "Sc": 0.0}, "lowest_empty_state_shares": {"Si": 0.0, "O": 0.38, "Hf": 0.54, "Cs": 0.0, "Sc": 0.08}, "threshold_shift_V": -0.403, "largest_force_left_eV_per_angstrom": 0.074, "dopants": {"Cs": {"effective_coordination_number": 7.27, "oxygen_bond_angstrom": 3.214, "share_of_its_oxygens_on_Si": 0.45, "share_of_its_oxygens_on_Hf": 0.59}, "Sc": {"effective_coordination_number": 4.5, "oxygen_bond_angstrom": 2.04, "share_of_its_oxygens_on_Si": 0.38, "share_of_its_oxygens_on_Hf": 0.81}}, "Si_O_Si_bridges": 44, "oxygens_on_one_Si": 8, "O_O_bonds": 0}, "structure_from_the_learned_potentials": {"cell_angstrom": [10.5, 10.5, 30.0], "elements": "Si Si Si Si O Si O O O O O O O O Si O Si O O O O Si Si O Si O Si Si O Si O Si O O Si O O Si Si O Si O O O Si O Si O O O O O O O O Si O O O Si O O O O O O Si O O O Si O O O O Hf Hf Hf O O Hf O Hf O Hf O O Hf O O Hf Hf O O Hf Hf O O Hf Hf O O O O Hf O O Hf O Hf O O Hf O O O O O O O Hf O O O O Hf Hf O O O O O Hf Hf O O O O O O O O Hf Hf O O Cs Sc Cs O O O O Sc O Cs Cs O Sc Sc", "tags": "1011010101001010100110011001000000101001000111001101111100101101010111101222222221111221111221211111112211122121212122121112112122111222121222221111111111111111", "positions_angstrom": [[5.062, 9.719, 12.242], [0.029, 0.477, 6.464], [3.087, 1.258, 12.873], [1.373, 1.146, 10.157], [0.359, 4.674, 5.825], [9.318, 2.59, 11.279], [9.82, 3.483, 7.847], [8.618, 1.211, 11.865], [0.684, 6.24, 8.034], [6.687, 9.873, 12.075], [0.181, 1.954, 5.812], [3.672, 9.9, 8.116], [0.086, 7.4, 10.255], [10.15, 7.222, 5.836], [4.635, 3.793, 9.828], [7.643, 7.976, 5.914], [10.373, 6.026, 9.395], [6.54, 6.491, 7.712], [8.519, 3.264, 5.544], [4.455, 9.873, 10.754], [1.189, 8.564, 12.281], [5.299, 6.483, 8.723], [2.772, 0.63, 7.514], [1.667, 4.474, 12.768], [8.176, 10.186, 11.523], [7.267, 3.893, 7.766], [9.726, 9.904, 8.985], [1.978, 4.879, 11.214], [4.418, 3.445, 8.215], [9.18, 8.419, 6.34], [9.658, 9.838, 5.664], [4.358, 3.107, 6.645], [4.987, 6.878, 5.633], [2.139, 1.494, 8.743], [1.31, 10.082, 14.941], [1.559, 10.446, 6.672], [4.632, 8.447, 13.136], [0.732, 6.16, 6.404], [6.57, 6.749, 6.123], [5.143, 7.959, 9.354], [3.713, 6.039, 6.296], [9.44, 8.628, 7.959], [3.912, 6.239, 7.9], [5.428, 2.832, 10.751], [3.951, 9.055, 9.474], [2.395, 6.453, 11.327], [8.556, 4.02, 8.721], [9.779, 0.637, 7.908], [3.399, 2.691, 13.52], [9.936, 6.843, 13.36], [2.232, 6.563, 5.903], [0.252, 2.204, 10.635], [5.384, 5.33, 9.839], [9.033, 9.06, 12.302], [8.404, 3.183, 10.078], [10.269, 8.39, 13.09], [7.074, 5.351, 5.473], [8.817, 5.601, 9.044], [9.322, 3.654, 12.489], [9.993, 3.36, 6.235], [0.562, 4.895, 10.353], [2.427, 1.129, 11.39], [3.708, 4.437, 5.948], [0.536, 10.217, 9.925], [3.584, 1.677, 6.556], [4.428, 4.184, 16.507], [7.146, 3.866, 6.141], [3.094, 4.068, 10.422], [2.493, 8.474, 9.833], [8.412, 9.939, 9.94], [1.556, 7.769, 10.911], [5.812, 2.971, 5.911], [1.895, 3.485, 16.044], [0.73, 6.626, 24.474], [7.734, 6.626, 24.467], [4.233, 0.007, 22.997], [5.982, 2.672, 24.097], [7.733, 0.009, 22.998], [5.982, 4.142, 22.704], [9.485, 6.671, 22.511], [9.482, 2.671, 24.104], [5.649, 3.122, 19.554], [5.548, 5.886, 16.429], [9.827, 9.914, 18.332], [9.444, 9.609, 20.25], [5.984, 6.67, 22.511], [9.483, 4.143, 22.713], [5.479, 2.596, 17.525], [10.44, 9.367, 14.398], [1.353, 7.907, 18.919], [6.005, 4.933, 20.176], [7.733, 5.257, 22.994], [7.729, 3.819, 24.524], [9.913, 4.483, 15.506], [0.733, 5.259, 23.0], [8.576, 4.892, 16.886], [2.134, 5.988, 15.07], [9.21, 7.724, 19.999], [2.345, 1.11, 20.334], [2.311, 4.276, 20.078], [4.182, 1.548, 16.466], [7.112, 3.484, 16.797], [2.479, 1.423, 22.514], [2.482, 9.395, 22.713], [9.441, 3.508, 20.548], [7.631, 10.243, 20.832], [2.103, 8.861, 15.715], [0.731, 0.009, 23.0], [5.984, 1.419, 22.514], [3.238, 4.255, 14.721], [2.479, 6.674, 22.516], [2.276, 0.16, 18.529], [4.233, 5.258, 22.996], [6.012, 5.815, 18.463], [4.234, 6.624, 24.47], [6.146, 0.862, 18.359], [9.482, 9.394, 22.708], [4.233, 3.817, 24.522], [4.255, 0.49, 20.788], [5.983, 9.392, 22.707], [6.315, 1.223, 20.266], [4.681, 5.704, 14.444], [7.85, 4.926, 20.91], [0.732, 1.377, 24.475], [9.434, 4.487, 18.774], [0.004, 6.455, 19.252], [2.482, 2.671, 24.1], [1.798, 5.266, 18.494], [7.731, 9.068, 24.525], [0.729, 9.069, 24.525], [0.609, 5.221, 20.841], [0.974, 0.539, 16.209], [1.099, 9.376, 17.663], [2.481, 7.922, 24.101], [4.233, 9.066, 24.524], [0.733, 3.819, 24.527], [2.996, 2.637, 19.018], [7.733, 1.376, 24.474], [4.076, 5.112, 20.797], [4.232, 1.375, 24.469], [2.483, 4.144, 22.711], [9.482, 1.422, 22.517], [5.983, 7.92, 24.097], [9.482, 7.92, 24.097], [10.038, 6.465, 17.286], [0.93, 2.714, 20.484], [6.458, 2.746, 13.352], [10.379, 4.918, 13.57], [4.224, 8.173, 19.686], [4.541, 0.55, 12.991], [8.097, 2.214, 20.188], [7.426, 6.194, 15.947], [4.672, 7.619, 16.331], [1.092, 5.273, 16.576], [2.08, 0.396, 13.819], [6.93, 6.518, 12.166], [7.468, 9.362, 16.259], [0.74, 10.411, 20.862], [2.421, 1.83, 17.081], [3.611, 7.542, 14.691]]}, "structure_after_r2SCAN": {"cell_angstrom": [10.5, 10.5, 30.0], "elements": "Si Si Si Si O Si O O O O O O O O Si O Si O O O O Si Si O Si O Si Si O Si O Si O O Si O O Si Si O Si O O O Si O Si O O O O O O O O Si O O O Si O O O O O O Si O O O Si O O O O Hf Hf Hf O O Hf O Hf O Hf O O Hf O O Hf Hf O O Hf Hf O O Hf Hf O O O O Hf O O Hf O Hf O O Hf O O O O O O O Hf O O O O Hf Hf O O O O O Hf Hf O O O O O O O O Hf Hf O O Cs Sc Cs O O O O Sc O Cs Cs O Sc Sc", "tags": "1011010101001010100110011001000000101001000111001101111100101101010111101222222221111221111221211111112211122121212122121112112122111222121222221111111111111111", "positions_angstrom": [[5.072, 9.767, 12.168], [0.029, 0.477, 6.464], [3.09, 1.294, 12.791], [1.367, 1.137, 10.136], [0.359, 4.674, 5.825], [9.318, 2.573, 11.249], [9.82, 3.483, 7.847], [8.655, 1.192, 11.861], [0.684, 6.24, 8.034], [6.705, 9.922, 12.108], [0.181, 1.954, 5.812], [3.672, 9.9, 8.116], [0.127, 7.417, 10.234], [10.15, 7.222, 5.836], [4.642, 3.789, 9.814], [7.643, 7.976, 5.914], [10.369, 6.039, 9.389], [6.54, 6.491, 7.712], [8.519, 3.264, 5.544], [4.594, 10.008, 10.647], [1.204, 8.516, 12.313], [5.299, 6.483, 8.723], [2.772, 0.63, 7.514], [1.664, 4.459, 12.696], [8.167, 10.195, 11.47], [7.267, 3.893, 7.766], [9.726, 9.904, 8.985], [1.983, 4.873, 11.151], [4.418, 3.445, 8.215], [9.18, 8.419, 6.34], [9.658, 9.838, 5.664], [4.358, 3.107, 6.645], [4.987, 6.878, 5.633], [2.139, 1.494, 8.743], [1.181, 10.182, 14.775], [1.559, 10.446, 6.672], [4.571, 8.45, 12.936], [0.732, 6.16, 6.404], [6.57, 6.749, 6.123], [5.145, 7.952, 9.369], [3.713, 6.039, 6.296], [9.44, 8.628, 7.959], [3.912, 6.239, 7.9], [5.419, 2.826, 10.745], [4.003, 9.098, 9.478], [2.418, 6.438, 11.28], [8.556, 4.02, 8.721], [9.779, 0.637, 7.908], [3.437, 2.744, 13.356], [9.866, 6.862, 13.31], [2.232, 6.563, 5.903], [0.265, 2.206, 10.625], [5.391, 5.32, 9.826], [9.031, 9.006, 12.124], [8.394, 3.147, 10.051], [10.218, 8.392, 13.016], [7.074, 5.351, 5.473], [8.817, 5.601, 9.044], [9.313, 3.652, 12.437], [9.993, 3.36, 6.235], [0.547, 4.9, 10.339], [2.472, 1.105, 11.306], [3.708, 4.437, 5.948], [0.526, 10.206, 9.93], [3.584, 1.677, 6.556], [4.378, 4.251, 16.271], [7.146, 3.866, 6.141], [3.09, 4.061, 10.367], [2.557, 8.556, 9.931], [8.368, 9.997, 9.877], [1.588, 7.773, 10.915], [5.812, 2.971, 5.911], [1.818, 3.558, 15.819], [0.599, 6.695, 24.17], [7.602, 6.694, 24.163], [4.102, 0.076, 22.692], [5.851, 2.74, 23.793], [7.602, 0.077, 22.694], [5.852, 4.211, 22.4], [9.354, 6.739, 22.207], [9.351, 2.74, 23.799], [5.536, 3.18, 19.258], [5.429, 5.983, 16.156], [9.681, 9.995, 18.074], [9.306, 9.658, 19.982], [5.853, 6.738, 22.207], [9.352, 4.211, 22.409], [5.414, 2.644, 17.241], [10.306, 9.46, 14.255], [1.169, 8.002, 18.744], [5.889, 4.992, 19.888], [7.602, 5.325, 22.69], [7.598, 3.888, 24.22], [9.823, 4.493, 15.341], [0.602, 5.327, 22.695], [8.448, 4.945, 16.648], [1.988, 6.057, 14.86], [8.999, 7.785, 19.698], [2.216, 1.173, 20.052], [2.182, 4.347, 19.822], [4.077, 1.612, 16.22], [7.084, 3.454, 16.52], [2.348, 1.491, 22.21], [2.35, 9.464, 22.409], [9.32, 3.548, 20.277], [7.496, 10.303, 20.535], [1.972, 8.949, 15.526], [0.6, 0.078, 22.696], [5.853, 1.488, 22.21], [3.14, 4.325, 14.502], [2.348, 6.742, 22.212], [2.167, 0.204, 18.275], [4.102, 5.326, 22.691], [5.965, 5.859, 18.168], [4.103, 6.692, 24.165], [6.04, 0.896, 18.077], [9.351, 9.462, 22.404], [4.102, 3.885, 24.218], [4.13, 0.542, 20.501], [5.852, 9.46, 22.403], [6.183, 1.278, 19.973], [4.541, 5.802, 14.214], [7.726, 4.976, 20.613], [0.601, 1.445, 24.17], [9.334, 4.55, 18.51], [-0.168, 6.528, 19.016], [2.351, 2.739, 23.796], [1.695, 5.381, 18.268], [7.6, 9.136, 24.22], [0.598, 9.137, 24.221], [0.473, 5.282, 20.567], [0.821, 0.634, 16.029], [0.956, 9.432, 17.443], [2.35, 7.99, 23.797], [4.102, 9.134, 24.219], [0.602, 3.888, 24.223], [2.866, 2.712, 18.77], [7.602, 1.445, 24.169], [3.959, 5.175, 20.498], [4.101, 1.443, 24.164], [2.352, 4.212, 22.406], [9.351, 1.491, 22.213], [5.852, 7.988, 23.793], [9.35, 7.989, 23.793], [9.909, 6.545, 17.04], [0.788, 2.774, 20.19], [6.457, 2.724, 13.314], [10.357, 4.947, 13.465], [4.088, 8.228, 19.417], [4.506, 0.534, 12.988], [7.972, 2.268, 19.9], [7.302, 6.21, 15.63], [4.505, 7.688, 16.114], [0.975, 5.329, 16.384], [1.98, 0.525, 13.699], [6.851, 6.491, 12.187], [7.365, 9.461, 16.094], [0.606, 10.477, 20.573], [2.317, 1.891, 16.855], [3.445, 7.606, 14.469]]}, "run_times": ["melt and quench of 2 cells with the learned potential PET-MAD, 64 runs (160 atoms): 2,066 to 4,854 s each on 4 vCPUs (AMD EPYC, Intel Xeon).", "r²SCAN relaxation, 127 runs (160 atoms): 124 to 1,353 s each on 16 vCPUs (AMD EPYC, Intel Xeon).", "HSE06 single point, 4 runs (160 atoms): 469 to 1,361 s each on 16 vCPUs (AMD EPYC, Intel Xeon)."]}